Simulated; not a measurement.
{"formula": "MgAg2Bi", "space_group": "P4/mmm", "property": "plasma frequency and Fermi velocity", "method": {"name": "r²SCAN", "program": "The DFT code and BoltzTraP2 26.3.1", "known_error": "In our tests on 28 metals, its plasma frequencies missed the measured ones by 13% in the median and were mostly too high, most of all in the magnets Fe and FeSn, at 1.7 and 2.6 times the measured."}, "notes": ["BoltzTraP2 interpolated the bands from 220 irreducible k-points. The sums over the Fermi surface are at 300 K, without spin–orbit coupling. The plasma frequency is Drude's, unscreened. All electrons are taken to have one mean free path λ, which isn't calculated. Correlations that make electrons heavier are left out."], "values": {"plasma_frequency_eV": 5.3, "rms_fermi_velocity_1e5_m_per_s": 10.7, "resistivity_times_mean_free_path_1e-16_ohm_m2": 19.4, "lowest_plasma_frequency_eV": 4.06, "highest_plasma_frequency_eV": 5.82, "resistivity_times_mean_free_path_along_best_axis_1e-16_ohm_m2": 16.5, "resistivity_times_mean_free_path_along_worst_axis_1e-16_ohm_m2": 29.8}, "structure": {"cell": {"a": 3.619, "c": 6.509}, "sites": [["Mg", "1a", 0, 0, 0], ["Ag", "2h", 0.5, 0.5, 0.2135], ["Bi", "1b", 0, 0, 0.5]], "relaxed_in": "r²SCAN", "starting_structure": "a calculated one from the Alexandria database"}, "ground_state": {"method": "r²SCAN", "program": "dft", "energy_above_hull_meV_per_atom": 110, "magnetic_order": "none"}, "notes_on_the_results": {"notes": ["The plasma frequency is 5.82 eV in the ab plane and 4.06 along c, with a root mean square of 5.30. On their own k-mesh, these sums have 0.20 states per eV and atom at the Fermi level.", "The resistivity times λ is 16.5 × 10⁻¹⁶ Ω m² in the ab plane and 29.8 along c, with a harmonic mean of 19.4."]}, "run_times": {"this_property": ["r²SCAN single point with band energies, 3 runs (4 atoms, 512 k-points): from 11 s (bands at 90 k-points) to 17 s (bands at 320 k-points) on 4 vCPUs (AMD EPYC), summing to 41 s.", "BoltzTraP2, band interpolation and Boltzmann transport, 2 runs (4 atoms, 5 bands): 13 s (220 irreducible k-points) and 15 s (90 irreducible k-points) on 4 vCPUs (Intel Xeon).", "Together these used 4.6 vCPU-minutes."]}}